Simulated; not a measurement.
{"formula": "Li4CrSbPo2O12", "space_group": "P1", "property": "orbital make-up of the electronic states", "method": {"name": "r²SCAN, with Löwdin's projections of the states", "program": "our DFT code", "known_error": "In our tests on 61 crystals, our DFT code and VASP agreed within 0.05 eV on a centre and 1 point on a share nine times in ten, but another choice of orbitals often changes a share by 10 to 60% of itself, and typically moves a centre by 0.1 eV, or by 0.3 for an early metal's d and 0.7 for a metal's p."}, "notes": ["Our DFT code projects the states on free atoms' orbitals, made orthogonal by Löwdin's method, and our own script averages over energy, so counts and shares are approximate.", "A shell's centre is the mean energy of the middle 80% of its filled states, over all its element's atoms, and its marks are the means around their 10% and 90% points. Its count includes its share of the bonds, so a formally empty shell has one too.", "What a shell has below the lowest energy that is counted, as in the 2s bands of N, O and F, is left out, so its count can be short.", "Energies are from the valence-band top, and states are counted down to −12 eV, or −17 for Sb 5s. A shell may have gaps between its marks, so its centre is a mean and needn't be a level. Weight in a distant band can pull a mark far out, and the centre too.", "The shares of the highest filled and the lowest empty state are means over any states that are degenerate with them. Those within 0.3 eV can differ, since a flatter band nearby can outweigh that state.", "The rest of the states lies in shells that aren't named, such as most elements' outer s, or in no orbital, as between the atoms. Most metals' empty p shells aren't projected on, so their neighbours' counts and shares take in part of that weight.", "These states are calculated without spin–orbit coupling, which would split Po 6p and Sb 5p.", "The remaining notes are on the crystal's structure and ground state.", "Nearly all the compounds of Po from which the hull is built are copies of like elements' compounds, so a missing competing phase is likelier than usual.", "Without spin–orbit coupling, the gap in r²SCAN of a compound of Pb, Bi or Po can be far wider than the real one, as it is in PbTe and Bi₂Te₃.", "r²SCAN can choose the wrong magnetic order, or give one to a crystal that really has none."], "caution": "The crystal's structure or ground state is in some doubt; see the notes after the results.", "values": {"filled_shells": {"Cr 3d": {"electrons_per_atom": 3.9, "centre_eV": -4.64, "lower_mark_eV": -5.8, "upper_mark_eV": -2.2}, "Sb 5s": {"electrons_per_atom": 0.7, "centre_eV": -8.16, "lower_mark_eV": -10.2, "upper_mark_eV": -5.4}, "Sb 5p": {"electrons_per_atom": 1.1, "centre_eV": -4.94, "lower_mark_eV": -6.6, "upper_mark_eV": -3.0}, "Po 6p": {"electrons_per_atom": 1.6, "centre_eV": -4.8, "lower_mark_eV": -6.5, "upper_mark_eV": -2.2}, "O 2p": {"electrons_per_atom": 4.9, "centre_eV": -2.83, "lower_mark_eV": -5.6, "upper_mark_eV": -1.1}}, "shares_within_0.3_eV_of_the_valence_band_top_percent": {"O 2p": 74, "Cr 3d": 5, "Po 6p": 3, "Sb 5p": 1, "the rest": 18}, "shares_within_0.3_eV_of_the_conduction_band_bottom_percent": {"O 2p": 70, "Cr 3d": 7, "Po 6p": 2, "Sb 5p": 1, "the rest": 20}, "shares_of_the_highest_filled_state_percent": {"O 2p": 75, "Cr 3d": 5, "Po 6p": 2, "the rest": 18}, "shares_of_the_lowest_empty_state_percent": {"O 2p": 68, "Cr 3d": 7, "Po 6p": 3, "Sb 5p": 2, "the rest": 20}}, "structure": {"cell": {"a": 5.194, "b": 5.612, "c": 7.713, "alpha": 84.38, "beta": 89.7, "gamma": 89.87}, "sites": [["Li", "1a", 0, 0, 0], ["Li", "1a", -0.0015, 0.9802, 0.4873], ["Li", "1a", 0.519, 0.5005, -0.0056], ["Li", "1a", 0.5165, 0.4971, 0.4916], ["Cr", "1a", 0.0163, 0.5657, 0.2686], ["Sb", "1a", 0.5058, 0.0793, 0.7843], ["Po", "1a", -0.0013, 0.5769, 0.7637], ["Po", "1a", 0.516, 0.0428, 0.2815], ["O", "1a", 0.1561, 0.6001, 0.073], ["O", "1a", 0.1809, 0.9234, 0.723], ["O", "1a", 0.1535, 0.3249, 0.3675], ["O", "1a", 0.3085, 0.7557, 0.374], ["O", "1a", 0.3549, 0.4104, 0.7232], ["O", "1a", 0.3572, 0.0982, 0.0192], ["O", "1a", 0.6491, 0.1164, 0.5497], ["O", "1a", 0.7242, 0.4733, 0.2266], ["O", "1a", 0.6955, 0.7852, 0.8755], ["O", "1a", 0.8758, 0.9116, 0.2395], ["O", "1a", 0.7958, 0.2705, 0.8821], ["O", "1a", 0.8572, 0.6303, 0.5241]], "relaxed_in": "r²SCAN", "starting_structure": "a guess, made by putting other elements into another crystal's structure, with its cell estimated from like compounds, by learned potentials and a fit to DFT's volumes"}, "ground_state": {"method": "r²SCAN", "program": "our DFT code", "energy_above_hull_meV_per_atom": 135, "magnetic_order": "antiferromagnetic", "kind_of_order_is_decided_in_this_method": false}, "notes_on_the_results": {"notes": ["The remaining notes are on the crystal's structure and ground state.", "The crystal's relaxation moved far from the starting structure.", "The magnetic order is undecided, since the lowest states are too close to rank with confidence.", "The ground state's band edges weren't searched for again with spin–orbit coupling, so its gap with that may be too wide."]}, "run_times": {"this_property": ["Our DFT code, r²SCAN single point with density of states (40 atoms, 80 k-points, 8×8×8 k-mesh for the density of states, spin-polarised): 11 min on 16 vCPUs (AMD EPYC)."]}}